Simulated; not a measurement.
{"step": "cyclo[CH(CH2CH3)CH2CH2CH2CH2CH2]* → cyclo[C(CH2CH3)CH2CH2CH2CH2CH2]* + H*", "face": "Ru(0001)", "about": "Part of a network of reactions for the thermal atomic layer deposition of Ru on itself. The slab was cut from the crystal at rev-vdW-DF2's lattice (a = 2.711, c = 4.276 Å), and is 6.4 Å thick, with its lowest 50% of atoms held. In rev-vdW-DF2's tests of this slab with Cl, CO and an adatom, a finer k-mesh than the energies' moved an energy of adsorption by up to 0.01 eV (0.5%), a wider cell (where the site was the same) by 0.01 eV (0.6%), and more held layers by 0.07 eV (3.3%), where the percentages are of those energies' mean size.", "method": "Plane-wave PAW DFT in our DFT code. rev-vdW-DF2 made the structures and vibrations, from starts that learned potentials proposed, and r²SCAN+rVV10, optB88-vdW and RPBE are single points on those structures. optB88-vdW is close kin to rev-vdW-DF2, so their agreement shows little, and RPBE has no dispersion, so it binds large fragments too weakly. A star marks what is adsorbed. Each fragment is alone in its cell on a clean face, where a film that grows is crowded and rough. Energies are electronic, with no zero-point energy unless they say so. The slab is Ru64, with its lowest 32 atoms held, in a cell of 1.02 nm² by 25 Å, with a dipole correction. Its k-mesh is 2×2 shifted for structures and 3×3 shifted for energies, which are extrapolated from a Gaussian smearing of 0.2 eV. Each energy had a search for lower electronic states. rev-vdW-DF2's also tested for a magnet, and the other methods have spin only where it found one. Wavenumbers are with the slab held still, so by the reduced mass the stretch of a bond to one of its atoms is too low, by up to about half where that atom is much the lighter. Reactants and products are each at their lowest found, and apart, from runs that aren't among those timed here. Free molecules and solids were relaxed in rev-vdW-DF2 too, in cells and meshes of their own, and each method has one cutoff for them and the slab. Atoms count as bonded within 1.22 times the sum of their covalent radii plus 0.1 Å, and hollows of different stacking aren't told apart.", "search": "The learned potential PET-MAD began 18 scans and 40 guesses with the bonds half made, and refined the lowest, which it also tried at 24 other places. DFT tried 3 of the lowest paths, and a lower one may exist. Moves between sites and conformers are taken to be faster than the step. One calculator jumped between all these structures, which is the likely cause of any warning on its trajectory's energy.", "known_errors": ["Against 15 barriers of small molecules on Ru, Rh, Ir and NiAl, derived from measurements (three are those of functionals that match molecular beams, one of them RPBE), the mean absolute error was 0.41 eV (46% of the mean size) in rev-vdW-DF2, 0.50 (55%) in r²SCAN+rVV10, 0.35 (39%) in optB88-vdW and 0.16 (18%) in RPBE. On average rev-vdW-DF2 put the 7 from the gas 0.56 eV (77%) too low, the 5 splittings on the surface 0.29 eV (31%) too low and the 3 recombinations 0.28 eV (22%) too high. In rev-vdW-DF2, 29 differences between them of over 0.2 eV (0.87 on average) were 58% off, and 86% had the right sign. So rev-vdW-DF2 missed our pass mark (0.2 eV and 25%, with differences under 50% off and 85% right in sign). RPBE met it. Trends between faces are barely tested. No measured case had a halogen, a precursor or a large ligand, or was on Mo or a silicide.", "A random 162 steps were searched again on PET-MAD alone, about three times as hard and from another seed. In rev-vdW-DF2 its top was over 0.1 eV lower (about 14% of a typical barrier) in 24, and that much higher in 11. Only 10 of the lower ones were converged saddles that lead to the products, and those were at most 0.5 eV lower.", "As a test of the program alone, VASP made r²SCAN+rVV10 single points on the same structures for 1099 steps of smaller fragments without spin. Its barriers differed from our DFT code's by a mean 0.004 eV (0.6% of their mean size), and by at most 0.03."], "outcome": "The top is a saddle that was converged on DFT's forces, with a negative curvature along its mode. DFT relaxations from its two sides gave the structures before and after it. Those could stop at 0.05 eV/Å, so either may be a shelf and no true minimum.", "top_above_the_reactants_eV": {"rev-vdW-DF2": 0.93, "r²SCAN+rVV10": 0.91, "optB88-vdW": 1.07, "RPBE": 1.28, "range": "0.37 eV, 35% of their mean size (0.16 eV without RPBE)"}, "top_above_the_free_molecule_eV": {"rev-vdW-DF2": 0.01, "r²SCAN+rVV10": -0.25, "optB88-vdW": 0.03, "RPBE": 1.85, "range": "2.10 eV, 393% of their mean size (0.28 eV without RPBE)", "signs": "differ, but only by RPBE's"}, "reaction_energy_eV": {"rev-vdW-DF2": 0.09, "r²SCAN+rVV10": -0.02, "optB88-vdW": 0.27, "RPBE": 0.65, "range": "0.67 eV, 260% of their mean size (0.29 eV without RPBE)", "signs": "too near zero to tell"}, "rates": {"about": "By transition-state theory, at kT/h over the highest in free energy of the top and the two sides, with no tunnelling, diffusion or count of equivalent paths. Where two fragments meet, a constant is per site, and is to be multiplied by both coverages. The adsorbate's atoms vibrate harmonically on a rigid slab, with imaginary modes and those under 50 cm⁻¹ raised to that, which understates the entropy of what is loosely bound.", "°C": [200, 300, 400], "forward": {"rev-vdW-DF2_zero_point_change_to_the_top_eV": -0.16, "rev-vdW-DF2_prefactor_over_the_top_at_300_°C_per_s": "5.1e+12", "log10_rate_constant_per_s": {"rev-vdW-DF2": [4.5, 6.0, 7.1], "r²SCAN+rVV10": [4.6, 6.1, 7.2], "optB88-vdW": [2.9, 4.7, 6.0], "RPBE": [0.7, 2.9, 4.4], "range": [3.9, 3.2, 2.8], "range_without_RPBE": [1.7, 1.4, 1.2]}}, "backward": {"rev-vdW-DF2_zero_point_change_to_the_top_eV": 0.03, "rev-vdW-DF2_prefactor_over_the_top_at_300_°C_per_s": "5.6e+13", "log10_rate_constant_per_s": {"rev-vdW-DF2": [4.5, 6.2, 7.4], "r²SCAN+rVV10": [3.4, 5.3, 6.6], "optB88-vdW": [4.8, 6.4, 7.6], "RPBE": [6.6, 7.9, 8.8], "range": [3.2, 2.6, 2.2], "range_without_RPBE": [1.4, 1.1, 1.0]}}, "from_the_gas": {"about": "Of an ideal gas that is trapped at every collision, and then either leaves or takes this step, on 15 sites a nm².", "collisions_per_site_and_s_at_10_Pa": [7600.0, 6900.0, 6400.0], "log10_chance_per_collision": {"rev-vdW-DF2": [-2.3, -2.5, -2.7], "r²SCAN+rVV10": [-0.1, -0.4, -0.8], "optB88-vdW": [-2.6, -2.8, -2.8], "RPBE": [-21.9, -18.7, -16.5], "range": [21.8, 18.3, 15.7], "range_without_RPBE": [2.5, 2.4, 2.0]}}}, "in_rev-vdW-DF2": {"apart": {"cyclo[CH(CH2CH3)CH2CH2CH2CH2CH2]*": "no bond to the slab", "cyclo[C(CH2CH3)CH2CH2CH2CH2CH2]*": "C to 1 Ru", "H*": "H to 3 Ru"}, "along_the_path": {"before": {"eV_against_the_top_on_the_structures_mesh": -0.88, "parting_C8–H9_Å": 1.15, "bonded": "no bond to the slab"}, "top": {"eV_against_the_top_on_the_structures_mesh": 0.0, "parting_C8–H9_Å": 1.62, "bonded": "C to 1 Ru; H to 1 Ru"}, "after": {"eV_against_the_top_on_the_structures_mesh": -0.45, "parting_C8–H9_Å": 2.43, "bonded": "H to 1 Ru; C to 1 Ru; H to 3 Ru"}}, "at_the_top": {"bonds_to_the_slab_Å": {"C8–Ru(s)": [2.43], "H9–Ru(s)": [1.65]}, "own_bonds_Å": {"C1–C5": 1.54, "C5–C8": 1.53, "C8–C10": 1.53, "C10–C13": 1.52, "C13–C16": 1.53, "C16–C19": 1.53, "C8–C22": 1.53, "C19–C22": 1.52}, "bader_charge_e": -0.09, "bader_charges_e": {"C1": 0.02, "C5": 0.04, "C8": -0.1, "C10": 0.03, "C13": 0.03, "C16": 0.05, "C19": 0.03, "C22": 0.03}, "work_function_eV": {"clean": 5.3, "with_it": 4.04}, "d_band_centre_of_the_bonded_atoms_when_clean_eV": -1.46, "largest_move_of_a_slab_atom_Å": 0.07, "wavenumbers_cm-1": "896i 42 50 55 78 115 134 148 177 230 283 284 348 359 409 440 468 476 561 724 738 805 819 833 872 891 891 956 979 1001 1020 1062 1067 1069 1082 1102 1190 1194 1212 1232 1237 1264 1276 1292 1300 1318 1325 1331 1349 1381 1387 1392 1400 1428 1437 1443 1924 2593 2630 2652 2666 2835 2839 2893 2900 2904 2948 2960 2963 2965 3015 3025", "structure_Å": "C1 0.00 0.00 3.95; H2 0.88 -0.28 4.55; H3 -0.91 -0.26 4.52; H4 0.01 1.09 3.82; C5 0.02 -0.66 2.57; H6 0.94 -0.26 2.06; H7 -0.89 -0.27 2.04; C8 0.03 -2.19 2.50; H9 -0.02 -3.33 1.35; C10 -1.22 -2.77 3.17; H11 -2.13 -2.43 2.62; H12 -1.30 -2.35 4.19; C13 -1.22 -4.29 3.28; H14 -1.33 -4.75 2.26; H15 -2.11 -4.64 3.83; C16 0.06 -4.83 3.93; H17 0.07 -4.54 4.99; H18 0.07 -5.93 3.90; C19 1.32 -4.28 3.25; H20 2.23 -4.62 3.77; H21 1.40 -4.74 2.23; C22 1.30 -2.76 3.14; H23 1.39 -2.34 4.16; H24 2.20 -2.40 2.58; Ru(s) 0.05 -2.29 0.07"}}, "notes": ["In RPBE the reactant lies above the free molecule at this structure, so that method's rates here mean little.", "No barrier was sought between the gas and its adsorbed state."], "run_times": ["a search for a fragment's poses with the learned potential PET-MAD (88 atoms): 273 s on 16 vCPUs (AMD EPYC).", "a search for a step's saddles with the learned potential PET-MAD (88 atoms): 647 s on 16 vCPUs (AMD EPYC).", "rev-vdW-DF2 search for a saddle and its ends in our DFT code, with the learned potential PET-MAD choosing the steps (88 atoms): 620 s on 16 vCPUs (AMD EPYC).", "rev-vdW-DF2 relaxation of a slab in our DFT code (64 atoms): 29 s on 16 vCPUs (AMD EPYC).", "rev-vdW-DF2 single point on a slab in our DFT code, with a search for lower electronic states, 3 runs (64 to 88 atoms): 18 to 319 s each on 16 vCPUs (AMD EPYC).", "r²SCAN+rVV10 single point on a slab in our DFT code, with a search for lower electronic states, 2 runs (64 to 88 atoms): 115 to 144 s each on 16 vCPUs (AMD EPYC).", "optB88-vdW single point on a slab in our DFT code, with a search for lower electronic states, 2 runs (64 to 88 atoms): 35 to 50 s each on 16 vCPUs (AMD EPYC).", "RPBE single point on a slab in our DFT code, with a search for lower electronic states, 2 runs (64 to 88 atoms): 31 to 41 s each on 16 vCPUs (AMD EPYC).", "rev-vdW-DF2 force constants of an adsorbate by finite differences in our DFT code, 4 runs (88 atoms): 432 to 491 s each on 16 vCPUs (AMD EPYC)."]}